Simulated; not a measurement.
{"formula": "InTiTe2", "space_group": "R3m", "property": "magnetic ground state among collinear orders", "method": {"name": "r²SCAN+rVV10", "program": "dft", "known_error": "On metals with no moment on V to Ni or in an f shell in our tests, it told rightly whether a magnet has a net moment or is an antiferromagnet in 4 of 7, gave moments to 7 of 18 that have no magnetic order, and made weak magnets' moments several times too large. Its competing phases and elements may have used any of our builds. Put on one zero, their energies agreed within 0.13 meV per atom in nine of ten, but about one magnetic run in fifty ended in another state."}, "notes": ["The moments are spins alone, and a site's is that within a sphere whose radius is about 0.4 of its atom's shortest bond.", "A label such as Te1 counts that element's sites, in the structure's order.", "The values with spin–orbit coupling rest on a further run, with no atom moved and the spins started along c. All the others leave it out.", "r²SCAN+rVV10 can give a metal moments that are too large, or that the real one lacks, and can choose the wrong order."], "caution": "Some of these results are doubtful; see the notes after them.", "values": {"magnetic_order": "antiferromagnetic", "kind_of_order_is_decided_in_this_method": false, "net_moment_μB_per_formula_unit": 0.0, "site_moments_μB": {"Ti": [0.87, -0.87], "Te1": [0.06, -0.06], "Te2": [0.06, -0.06]}, "with_spin_orbit": {"sizes_of_spin_moments_μB": {"Ti": 0.88}}, "without_it_on_the_same_k_points": {"sizes_of_spin_moments_μB": {"Ti": 0.87}}, "list_of_orders": [{"order": "the ground state's order (spins opposed in none of the Ti–Ti pairs at 3.93 Å and all at 8.53 Å)", "energy_meV_per_magnetic_atom": -2.5}, {"order": "spins opposed in none of the Ti–Ti pairs at 3.93 Å and half at 8.53 Å", "energy_meV_per_magnetic_atom": -0.9}, {"order": "parallel spins", "energy_meV_per_magnetic_atom": 0}, {"order": "spins opposed in 1/3 of the Ti–Ti pairs at 3.93 Å and 5/6 at 8.53 Å", "energy_meV_per_magnetic_atom": 49}]}, "structure": {"cell": {"a": 3.936, "c": 24.614}, "sites": [["In", "3a", 0, 0, 0], ["Ti", "3a", 0, 0, 0.1652], ["Te", "3a", 0, 0, 0.5655], ["Te", "3a", 0, 0, 0.7636]], "relaxed_in": "r²SCAN+rVV10", "starting_structure": "a calculated one from the Alexandria database"}, "ground_state": {"method": "r²SCAN+rVV10", "program": "dft", "energy_above_hull_meV_per_atom": 77}, "notes_on_the_results": {"notes": ["By their coarse meshes of k-points, the list's energies can be several meV off.", "The magnetic order is undecided, since the lowest states are too close to rank with confidence. One of them has a net moment of 1.0 μB per formula unit, and the values are for another. Spins are parallel out to 7.87 Å, and opposed in all of the Ti–Ti pairs at 8.51 Å and in all at 9.38 Å. The spins form alternating (001) layers, 8.2 Å apart.", "This is the lowest state found from eight collinear starts. The list's distances and energies, per Ti, are from rougher runs with fewer k-points, on the structure relaxed from parallel spins. With the two compared states relaxed and with the full k-points, this state lies 2.4 meV per Ti below parallel spins. The list leaves out further states, from +57 up.", "The Ti ions lie on a symmetry axis and, by a rough count from the net moment, may have their d level partly filled, and no run started from a Jahn–Teller distortion that alternates from ion to ion. So r²SCAN+rVV10 could have missed a gap that needs such a distortion, or an order of the orbitals or charges.", "Spin–orbit coupling takes the ground state's density of states at the Fermi level from 0.16 to 0.22 per eV per atom."]}}